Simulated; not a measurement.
{"formula": "BaRuO3", "space_group": "P6_3/mmc", "property": "surface energy and work function", "of": {"face": "(1 0 -1 1)", "terminations": ["BaO3, with Ba at 0.37 Å beneath it as cut", "Ba, with O at 0.11 Å beneath it as cut"]}, "method": {"name": "r²SCAN on a slab", "program": "dft", "known_error": "In our r²SCAN tests on four faces of Fe and Ni, work functions were 0.25 to 1.0 eV too low, and Fe's mean surface energy matched measurement; other magnets' are untested."}, "notes": ["The surface stress is rough: in our test on one face of a metal, it went from 0.8 to 1.9 N/m with the mesh and the thickness.", "The moments are sizes, for each element's outermost atoms, however deep those lie. Each is within a sphere whose radius is about 0.4 of its atom's shortest bond, so a change in that bond at the face changes the value by that alone.", "The cut breaks 29.1 Ba–O (2.87 to 2.98 Å) and 4.9 Ru–O (1.99 Å) bonds per nm², for the two new faces together.", "The slab's two sides differ, so its energy and stress are their means, and any pair of numbers is in the order of the terminations.", "The slab is bare and stoichiometric. A learned potential (PET-OMat) chose its cut and starting positions, from which r²SCAN relaxed it, with its middle held. A reconstruction may have been missed, and no other thickness was tried.", "The remaining notes are on the crystal's structure and ground state.", "Without a U, r²SCAN can turn an insulating oxide or halide with moments into a metal.", "r²SCAN can give a metal moments that are too large, or that the real one lacks, and can choose the wrong order."], "caution": "Some of these results are doubtful; see the notes after them.", "structure": {"cell": {"a": 5.748, "c": 9.54}, "sites": [["Ba", "2a", 0, 0, 0], ["Ba", "2c", "1/3", "2/3", 0.25], ["Ru", "4f", "1/3", "2/3", 0.6152], ["O", "6g", 0.5, 0, 0], ["O", "6h", 0.821, 0.642, 0.25]], "relaxed_in": "r²SCAN", "starting_structure": "a calculated one from the Materials Project", "slab": {"atoms": 60, "thickness_A": 13.2, "surface_cell": {"a": 5.75, "b": 11.14, "gamma": 75.0}}}, "values": {"mean_surface_energy_J_per_m2": 1.2, "work_function_eV": [3.46, 2.63], "mean_tensile_surface_stress_averaged_over_directions_N_per_m": 0.3, "outer_atoms_move_out_from_slab_middle_A": [{"O": -0.15, "Ba": -0.32}, {"Ba": -0.1}], "moment_within_spheres_of_topmost_atoms_μB": [{"Ru": 1.19}, {"Ru": 0.83}], "their_moment_within_spheres_in_the_crystal_μB": [{"Ru": 0.94}, {"Ru": 0.94}]}, "ground_state": {"method": "r²SCAN", "program": "dft", "energy_above_hull_meV_per_atom": 0, "magnetic_order": "antiferromagnetic"}, "notes_on_the_results": {"notes": ["The slab was started in the crystal's magnetic order, and no other was tried, but the spins of some Ru atoms near a face turned over.", "Another cut of this face gives 1.2 J/m², as the mean of its two sides.", "The remaining notes are on the crystal's structure and ground state.", "The Ru ions lie on a symmetry axis and, by a rough count from the net moment, may have their d level partly filled, and no run started from a Jahn–Teller distortion that alternates from ion to ion. So r²SCAN could have missed a gap that needs such a distortion, or an order of the orbitals or charges.", "The ground state leaves out spin–orbit coupling, which is strong on Ru, and can change or remove the moments, and with them the order and any gap."]}, "run_times": {"this_property": ["The learned potential PET-OMat, first guess at the structure, which DFT may not use (20 atoms): 11 s on 4 vCPUs (Intel Xeon).", "The learned potential PET-OMat, screening and relaxations of candidate slabs, 4 runs: from 55 s (at most 96 atoms, 1 face) to 5.2 min (at most 159 atoms, 6 faces) on 16 vCPUs (AMD EPYC), summing to 9.3 min.", "r²SCAN relaxation in a fixed cell, 5 runs (spin-polarised, cell with vacuum): from 7.2 min (40 atoms, 49 k-points, 7 steps) to 1.7 h (60 atoms, 28 k-points, 10 steps) on 16 vCPUs (AMD EPYC), summing to 3.7 h.", "r²SCAN single point, 8 runs (spin-polarised): from 47 s (20 atoms, 700 k-points) to 29 min (60 atoms, 50 k-points, cell with vacuum) on 16 vCPUs (AMD EPYC), summing to 1.7 h.", "Together these used 88 vCPU-hours.", "These runs were for 5 cuts of its faces together."]}}